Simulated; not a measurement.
{"formula": "NiRh2IrAl4", "space_group": "R-3m", "property": "magnetic moments under pressure", "method": {"name": "r²SCAN, from cells of slightly less and more volume with the shape and atoms relaxed, at 0 K", "program": "dft", "known_error": "In our tests of r²SCAN on three strongly magnetic metals, the net moment's fall with pressure was within 12% of the measured one in two of them, but three times too small in YFe₂, and in 29 crystals whose d ln m/d ln V was 1 or more, another meta-GGA found no magnetic order in half, and typically differed by a factor of two in the rest."}, "notes": ["The values leave out spin–orbit coupling.", "The remaining notes are on the crystal's structure and ground state.", "r²SCAN can give a metal moments that are too large, or that the real one lacks, and can choose the wrong order."], "structure": {"cell": {"a": 4.19, "c": 20.545}, "sites": [["Ni", "3a", 0, 0, 0], ["Rh", "6c", 0, 0, 0.2507], ["Ir", "3b", 0, 0, 0.5], ["Al", "6c", 0, 0, 0.1234], ["Al", "6c", 0, 0, 0.3736]], "relaxed_in": "r²SCAN", "starting_structure": "a calculated one from the Alexandria database"}, "values": {"log_moment_slope_with_log_volume": 1.34, "hydrostatic_bulk_modulus_GPa": 208}, "ground_state": {"method": "r²SCAN", "program": "dft", "energy_above_hull_meV_per_atom": 39, "magnetic_order": "ferromagnetic"}, "notes_on_the_results": {"notes": ["With 2% less and more volume (steps of 0.02 in ln V), and the shape and atoms relaxed, in the same magnetic order, the pressure changes by +4.35 and −3.98 GPa, which is a bulk modulus of 208 GPa. Each 1% of volume changes a by 0.33% and c by 0.34%.", "The integral of the spin density's size, which is 0.17 μB per atom, changes by −2.74% when squeezed and by +2.61% when stretched, so d ln m/d ln V is 1.34. The net moment changes by −0.024 and +0.022 μB per formula unit."]}, "run_times": {"this_property": ["r²SCAN relaxation in a fixed cell, 5 runs (8 atoms, 864 k-points, spin-polarised): from 6 s (1 step) to 25 s (3 steps) on 16 vCPUs, summing to 60 s."]}}